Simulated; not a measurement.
{"formula": "Rb2NaTmCl6", "space_group": "Fm-3m", "property": "Bader charges", "method": {"name": "r²SCAN+rVV10, with Bader's analysis of the density", "program": "our DFT code", "known_error": "In our tests on ten compounds of lanthanides with 4f in the core, our DFT code's charge on the lanthanide was 0.03 to 0.08 e higher than VASP's, and no other element's differed by more."}, "notes": ["A Bader charge is not an oxidation state: in a salt it's usually smaller, and in an alloy it also counts how the atoms share the space.", "Our own script averages the atoms' charges, and gives any maximum of the density on a bond between two like atoms of a non-metal or metalloid to those atoms.", "The remaining notes are on the crystal's structure and ground state.", "A real form can lie above another if it is made at high pressure or temperature. DFT can also misrank two forms, as r²SCAN puts rutile above anatase, and hcp Co above bcc.", "Tm is calculated as trivalent, with its 4f electrons held in the core, so their moment and levels are left out. Its PAW file is pslibrary's, regenerated with an added f projector that was set by agreement with VASP.", "Tm's empty 4f level may really lie below the conduction band, and narrow the gap.", "The gap in r²SCAN+rVV10 is usually too narrow, unless a real 4f level lies inside it."], "values": {"mean_charges_e": {"Rb": 0.9, "Na": 0.88, "Tm": 2.12, "Cl": -0.8}, "mean_basin_volumes_Å3": {"Rb": 30.4, "Na": 8.2, "Tm": 13.3, "Cl": 34.0}}, "structure": {"cell": {"a": 10.459}, "sites": [["Rb", "8c", 0.25, 0.25, 0.25], ["Na", "4a", 0, 0, 0], ["Tm", "4b", 0.5, 0.5, 0.5], ["Cl", "24e", 0.2546, 0, 0]], "relaxed_in": "r²SCAN+rVV10", "starting_structure": "a measured one from the Crystallography Open Database"}, "ground_state": {"method": "r²SCAN+rVV10", "program": "our DFT code", "energy_above_hull_meV_per_atom": 11, "magnetic_order_without_4f_moments": "none"}, "notes_on_the_results": {"notes": ["The remaining notes are on the crystal's structure and ground state.", "The crystal's relaxation began in space group I4/mmm with 10 atoms in the primitive cell, and ended within 0.03 Å of the higher symmetry of space group Fm-3m.", "The crystal lies 11 meV per atom above another structure of this formula, one from Alexandria in space group P2_1/c."]}, "run_times": {"this_property": ["Our DFT code, r²SCAN+rVV10 single point with Bader charges (10 atoms, 5×5×5 k-mesh): 11 s on 4 vCPUs (AMD EPYC)."]}}